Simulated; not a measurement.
{"formula": "Pd2AuIn", "space_group": "Fm-3m", "property": "optical response and colour of a metal", "method": {"name": "r²SCAN", "program": "dft", "known_error": "In our tests on 21 metals, its reflectance near 633 nm missed the measured one by 4 percentage points in the median, but by 19 to 28 in copper, TiN and AuAl₂, and in an earlier test by 38 in VN."}, "notes": ["The spectrum is that of independent particles, without local fields or spin–orbit coupling. The free electrons' damping isn't calculated, but taken as 0.1 eV. The transitions between bands are smeared by 0.1 eV, and their lifetimes, which would smooth peaks and dips, are left out.", "A reflectance is a flat surface's at normal incidence, and the colour is that of its mirror reflection in daylight. They and ε are means over polarisations. The film is free-standing and has that mean ε, and the sunlight is AM1.5G. The sphere is far smaller than the wavelength, and a value for a range is a mean over photon energy.", "r²SCAN puts the filled d bands of Au too high, so any transitions from them begin too low, in a true metal by some tenths of an eV.", "The lowest plasmon is taken as the first energy at which ε₁ rises through zero with an ε₂ under 2, or under 5 if that zero is sharp."], "structure": {"cell": {"a": 6.44}, "sites": [["Pd", "8c", 0.25, 0.25, 0.25], ["Au", "4a", 0, 0, 0], ["In", "4b", 0.5, 0.5, 0.5]], "relaxed_in": "r²SCAN", "starting_structure": "a calculated one from the Materials Project"}, "values": {"unscreened_plasma_energy_of_free_electrons_eV": 7.49, "lowest_plasmon_eV": null, "interband_onset_eV": null, "reflectance_percent": {"450 nm": 46, "550 nm": 53, "633 nm": 60, "650 nm": 61}, "permittivity_at_633_nm": {"ε1": -6.6, "ε2": 9.9}, "interband_ε2": {"0.5 eV": 31, "0.75 eV": 19, "1 eV": 6.7, "1.25 eV": 4.0, "1.5 eV": 6.5, "2 eV": 9.1, "3 eV": 7.3, "5 eV": 4.7}, "plasmonic_quality_−ε1/ε2_at_633_nm": 0.66, "colour_CIELAB": {"L*": 78, "a*": 2, "b*": 8, "C*": 8}, "sunlight_absorbed_by_an_opaque_piece_percent": 31, "daylight_through_a_10_nm_film_percent": 41, "absorption_of_a_small_sphere_in_water_um2_per_um3": {"400 to 700 nm": 29, "700 to 1350 nm": 5.2}, "mean_interband_ε2_from_800_to_2500_nm": 12}, "ground_state": {"method": "r²SCAN", "program": "dft", "energy_above_hull_meV_per_atom": 34, "magnetic_order": "none"}, "notes_on_the_results": {"notes": ["The mean ε₁ first rises through zero at 3.49 eV, but with an ε₂ of 7.1 that is too damped to count as a plasmon. The mean ε has no plasmon up to 24 eV.", "Up to 8 eV, the mean ε₂ of the transitions between bands has local peaks of 34 at 0.6 eV, 9.2 at 1.9 eV and 6.8 at 6.3 eV. It is already over 1 at 0.3 eV, the lowest energy that is looked at, so no onset is given.", "Between 0.5 and 5 eV, a small sphere of it in water absorbs with its most prominent peak at 4.68 eV, where its cross-section for each volume is 62 μm² per μm³ and ε is 0.38 + 5.1i. The sphere's plasmon needs ε₁ near −3.5 and a small ε₂.", "The remaining notes are on the crystal's structure and ground state.", "The crystal lies 34 meV per atom above another structure of this formula, one from OQMD in space group P4/mmm."]}, "run_times": {"this_property": ["r²SCAN single point with independent-particle optics (4 atoms, 1,024 k-points, 67 bands, k·p interpolation between the k-points): 17 s on 4 vCPUs (AMD EPYC)."]}}